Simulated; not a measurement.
{"material": "Ti₃Au on SiGe(110)", "family": "metallic compounds on silicon and germanium", "design": {"semiconductor": "SiGe", "face": "(110)", "contact": "Ti3Au"}, "name": "Ti₃Au on SiGe(110)", "semiconductor": "SiGe", "semiconductor_face": "(110)", "contact": "Ti3Au", "contact_structure": "relaxed from COD 1510314", "contact_space_group": "Pm-3n", "spin": "none, so any magnetic order is left out", "terminating_element": null, "segregated_element": null, "method": "Periodic cells of alternating semiconductor and contact, each with two interfaces and its own orientation of the contact, which takes the strain. The learned potential PET-MAD chose each cell's endings and arrangement. Our DFT code then relaxed all but the semiconductor's middle in r²SCAN (PAW, 480 eV). A barrier joins r²SCAN's Fermi level to the bulk's HSE06 band edges through the electrostatic potential in that middle, with spin–orbit coupling in the valence edge. It and the interface energy are means of the cell's two interfaces. The interface energy is against the bulk semiconductor and the strained contact, whose strain energy is the learned potential's, at the chemical potentials given, which are in the middle of any range that is left free, and against the pure element for any added atoms. That with no reservoir has each cell at the potentials that favour it least, of those that the two crystals allow. A relaxation has settled once its forces are under 0.12 eV/Å and the next step promises under 0.03 eV, or once they are under 0.35 eV/Å and two steps have gained under 0.03 eV.", "check_against_measurements": {"summary": "This method failed its comparison with measurements on such contacts. Against published barriers of 12 compound contacts on Si and Ge, half of them sputtered nitrides and most with one reading, it was 0.30 eV off (root mean square). The difference between two contacts was 0.36 eV off, which is worse than the 0.26 eV of predicting none, and had the right sign in only 7 of 18 pairs that differ by 0.2 eV or more. Three of the nitrides, including the worst miss, had an amorphous layer at the interface, which the calculation lacks, but it fails without them too. SiGe and interface energies are unchecked. So these values are this method's, and aren't known to be a real contact's.", "properties": {}}, "notes": ["every interface is clean and at 0 K; the search lets the outer 3 to 4 Å of each crystal mix, which for a reactive metal can take up most or all of the contact, as that may be only 11 Å thick", "the search is short and can miss the lowest arrangement, and the barriers have no image lowering or band bending", "the k-mesh is shifted to leave out the zone's centre, so states at a band's very edge aren't sampled; a negative barrier means that the Fermi level lies in the band, and its size is rough", "VASP supplied the band edges' small steps from the k-mesh to the true extrema, and the spin–orbit shift", "SiGe is an ordered crystal, which stands for the alloy with equal parts"], "caution": "Some of these results are doubtful; see the notes after them.", "electron_barrier_eV": 0.57, "hole_barrier_eV": 0.47, "hse06_band_gap_eV": 1.03, "interface_energy_J_per_m2": -0.04, "interface_energy_with_no_reservoir_J_per_m2": 0.19, "values_are": "means over the cells", "cells_without_a_result": 0, "barrier_standard_error_eV": 0.14, "barrier_standard_error_is": "from the 0.14 eV by which such a contact's cells usually scatter", "chemical_potentials_against_the_elements_eV": {"Si": 0.01, "Ge": 0.01, "Ti": -0.26, "Au": -0.81}, "cells": [{"contact_face": "(110)", "contact_strains_percent": [-5.5, -5.5], "area_angstrom2": 65.2, "formula": "Au12Ge37Si39Ti43", "electron_barrier_eV": 0.57, "hole_barrier_eV": 0.47, "interface_energy_J_per_m2": -0.04, "depth_of_the_deepest_atom_whose_bonding_differs_from_the_bulks_angstrom": 3.9, "k_mesh": [4, 4, 1], "largest_force_eV_per_angstrom": 0.072, "relaxation_settled": true, "thickest_mixed_layer_angstrom": 2.5, "contact_atoms": 55, "contact_atoms_over_3.6_angstrom_from_the_semiconductors": 26, "structure_from_the_learned_potential": {"lattice_angstrom": [[3.921, 5.545, 0.0], [-7.841, 5.545, 0.0], [2.271, 0.544, 37.17]], "species": ["Ti", "Ti", "Ti", "Ti", "Au", "Au", "Au", "Au", "Ti", "Ti", "Ge", "Si", "Ti", "Ti", "Ti", "Ti", "Si", "Si", "Ge", "Si", "Si", "Si", "Ge", "Ti", "Ge", "Si", "Ge", "Si", "Si", "Ge", "Ge", "Si", "Si", "Si", "Ge", "Ge", "Ge", "Si", "Si", "Si", "Ge", "Ge", "Ge", "Si", "Si", "Si", "Ge", "Ge", "Ge", "Si", "Si", "Si", "Ge", "Ge", "Ge", "Si", "Si", "Si", "Ge", "Ge", "Ge", "Si", "Si", "Si", "Ge", "Ge", "Ge", "Si", "Si", "Si", "Ge", "Ge", "Ge", "Si", "Ge", "Si", "Si", "Ge", "Ge", "Ge", "Ge", "Ge", "Si", "Si", "Si", "Ti", "Ti", "Ti", "Ti", "Si", "Ge", "Ge", "Si", "Ti", "Si", "Ge", "Ti", "Ti", "Ti", "Ti", "Ti", "Ti", "Ti", "Au", "Au", "Au", "Au", "Ti", "Ti", "Ti", "Ti", "Ti", "Ti", "Ti", "Ti", "Ti", "Ti", "Ti", "Ti", "Au", "Au", "Au", "Au", "Ti", "Ti", "Ti", "Ti", "Ti", "Ti", "Ti", "Ti"], "cartesian_positions_angstrom": [[-0.494, 3.124, -14.683], [-7.382, 5.844, -14.621], [-3.469, 2.983, -14.698], [-4.395, 5.775, -14.638], [-2.073, 9.233, -13.828], [-5.744, 7.902, -13.748], [1.863, 6.525, -13.713], [-1.937, 5.176, -13.702], [-4.363, 10.087, -12.318], [0.628, 4.441, -12.369], [-0.023, 1.815, -12.404], [-4.042, 4.253, -12.417], [-0.54, 7.084, -12.188], [-3.522, 6.944, -12.155], [-1.916, 3.406, -11.56], [-5.949, 5.808, -11.627], [-2.256, 8.917, -11.335], [-5.59, 8.309, -11.174], [1.755, 6.407, -10.919], [-0.424, 5.14, -10.127], [-3.65, 5.115, -10.178], [3.821, 5.385, -9.88], [-2.025, 6.916, -9.81], [-0.078, 2.48, -9.851], [-5.752, 6.565, -9.245], [-1.9, 2.674, -8.018], [-3.848, 4.092, -7.945], [1.911, 2.814, -7.734], [-1.953, 8.317, -7.87], [-0.04, 4.28, -7.831], [-3.93, 9.678, -7.838], [-3.918, 5.51, -5.949], [-7.856, 5.539, -5.881], [0.028, 5.61, -5.86], [-1.974, 6.936, -5.893], [-5.888, 6.902, -5.829], [1.997, 6.985, -5.929], [-1.96, 8.317, -3.921], [-5.881, 8.317, -3.921], [-1.96, 2.772, -3.921], [-3.921, 4.158, -3.921], [-3.921, 9.703, -3.921], [0.0, 4.158, -3.921], [-3.921, 5.545, -1.96], [0.0, 0.0, -1.96], [0.0, 5.545, -1.96], [-1.96, 6.931, -1.96], [-5.881, 6.931, -1.96], [1.96, 6.931, -1.96], [-1.96, 8.317, 0.0], [-5.881, 8.317, 0.0], [-1.96, 2.772, 0.0], [-3.921, 4.158, 0.0], [-3.921, 9.703, 0.0], [0.0, 4.158, 0.0], [-3.921, 5.545, 1.96], [-7.841, 5.545, 1.96], [0.0, 5.545, 1.96], [-1.96, 6.931, 1.96], [-5.881, 6.931, 1.96], [1.96, 6.931, 1.96], [-1.96, 8.317, 3.921], [1.96, 2.772, 3.921], [-1.96, 2.772, 3.921], [-3.921, 4.158, 3.921], [-3.921, 9.703, 3.921], [0.0, 4.158, 3.921], [-3.913, 5.529, 5.895], [-7.845, 5.567, 5.896], [-0.016, 5.506, 5.915], [-1.958, 6.907, 5.832], [-5.866, 6.924, 5.87], [1.934, 6.928, 5.912], [1.968, 2.824, 7.792], [-0.055, 4.088, 7.889], [-1.945, 8.335, 7.739], [-2.006, 2.688, 7.942], [-3.883, 9.733, 7.876], [-3.904, 4.186, 7.9], [-1.739, 7.006, 9.686], [-5.799, 7.185, 9.81], [1.948, 6.714, 9.89], [-0.042, 5.346, 9.95], [-7.721, 5.421, 10.005], [-3.894, 5.595, 9.932], [-3.472, 8.378, 11.013], [-4.474, 3.476, 11.37], [-1.976, 4.821, 11.737], [-6.014, 6.133, 12.06], [-2.18, 2.276, 12.049], [0.16, 2.862, 12.366], [-4.47, 10.278, 12.409], [-1.706, 7.23, 12.638], [0.467, 5.526, 12.675], [-4.085, 7.49, 13.268], [-3.966, 4.934, 13.426], [-2.382, 9.394, 13.928], [-1.085, 0.979, 14.071], [0.239, 7.893, 14.134], [1.776, 3.433, 14.289], [-1.189, 3.714, 14.554], [-2.177, 6.293, 14.888], [-5.268, 6.412, 15.156], [0.427, 5.632, 15.674], [-3.706, 4.284, 15.982], [-3.685, 8.442, 16.064], [0.32, 1.579, 16.115], [-2.156, 2.228, 16.784], [-6.108, 4.968, 17.038], [2.707, 4.939, 16.846], [-1.185, 7.689, 16.894], [-5.585, 7.766, 17.959], [-1.639, 4.983, 17.677], [0.295, 3.621, 17.754], [-3.627, 6.367, 17.845], [0.776, 6.319, 18.628], [-3.141, 9.144, 18.777], [-0.233, 0.829, 18.812], [-4.1, 3.578, 18.7], [-1.677, 2.9, 19.666], [-5.594, 5.666, 19.762], [2.251, 4.304, 19.731], [-1.657, 7.044, 19.697], [-0.196, 4.983, 20.612], [-4.1, 7.764, 20.696], [0.762, 2.194, 20.711], [-3.144, 4.972, 20.626], [-3.624, 10.531, 21.672], [0.293, 7.738, 21.572], [2.229, 6.368, 21.676], [-1.67, 9.117, 21.606]]}, "structure_relaxed_in_r2scan": {"lattice_angstrom": [[3.921, 5.545, 0.0], [-7.841, 5.545, 0.0], [2.274, 0.545, 37.136]], "species": ["Ti", "Ti", "Ti", "Ti", "Au", "Au", "Au", "Au", "Ti", "Ti", "Ge", "Si", "Ti", "Ti", "Ti", "Ti", "Si", "Si", "Ge", "Si", "Si", "Si", "Ge", "Ti", "Ge", "Si", "Ge", "Si", "Si", "Ge", "Ge", "Si", "Si", "Si", "Ge", "Ge", "Ge", "Si", "Si", "Si", "Ge", "Ge", "Ge", "Si", "Si", "Si", "Ge", "Ge", "Ge", "Si", "Si", "Si", "Ge", "Ge", "Ge", "Si", "Si", "Si", "Ge", "Ge", "Ge", "Si", "Si", "Si", "Ge", "Ge", "Ge", "Si", "Si", "Si", "Ge", "Ge", "Ge", "Si", "Ge", "Si", "Si", "Ge", "Ge", "Ge", "Ge", "Ge", "Si", "Si", "Si", "Ti", "Ti", "Ti", "Ti", "Si", "Ge", "Ge", "Si", "Ti", "Si", "Ge", "Ti", "Ti", "Ti", "Ti", "Ti", "Ti", "Ti", "Au", "Au", "Au", "Au", "Ti", "Ti", "Ti", "Ti", "Ti", "Ti", "Ti", "Ti", "Ti", "Ti", "Ti", "Ti", "Au", "Au", "Au", "Au", "Ti", "Ti", "Ti", "Ti", "Ti", "Ti", "Ti", "Ti"], "cartesian_positions_angstrom": [[-0.511, 3.122, -14.65], [-7.395, 5.841, -14.585], [-3.498, 3.017, -14.609], [-4.42, 5.757, -14.558], [-2.124, 9.2, -13.815], [-5.746, 7.927, -13.764], [1.832, 6.531, -13.708], [-1.947, 5.19, -13.668], [-4.386, 10.088, -12.331], [0.591, 4.433, -12.412], [-0.028, 1.807, -12.373], [-4.096, 4.279, -12.3], [-0.523, 7.135, -12.19], [-3.558, 6.943, -12.116], [-1.937, 3.348, -11.594], [-5.98, 5.83, -11.629], [-2.294, 8.942, -11.322], [-5.615, 8.323, -11.127], [1.737, 6.397, -10.916], [-0.601, 5.068, -10.179], [-3.329, 5.058, -10.118], [3.841, 5.379, -9.865], [-1.968, 7.032, -9.799], [-0.083, 2.438, -9.83], [-5.679, 6.562, -9.264], [-1.911, 2.654, -7.948], [-3.83, 4.096, -7.922], [1.908, 2.785, -7.737], [-1.96, 8.352, -7.825], [-0.07, 4.264, -7.849], [-3.959, 9.683, -7.83], [-3.917, 5.529, -5.936], [-7.858, 5.531, -5.871], [0.028, 5.591, -5.864], [-1.96, 6.935, -5.885], [-5.897, 6.907, -5.826], [1.991, 6.961, -5.894], [-1.96, 8.317, -3.921], [-5.881, 8.317, -3.921], [-1.96, 2.772, -3.921], [-3.921, 4.158, -3.921], [-3.921, 9.703, -3.921], [0.0, 4.158, -3.921], [-3.921, 5.545, -1.96], [0.0, 0.0, -1.96], [0.0, 5.545, -1.96], [-1.96, 6.931, -1.96], [-5.881, 6.931, -1.96], [1.96, 6.931, -1.96], [-1.96, 8.317, 0.0], [-5.881, 8.317, 0.0], [-1.96, 2.772, 0.0], [-3.921, 4.158, 0.0], [-3.921, 9.703, 0.0], [0.0, 4.158, 0.0], [-3.921, 5.545, 1.96], [-7.841, 5.545, 1.96], [0.0, 5.545, 1.96], [-1.96, 6.931, 1.96], [-5.881, 6.931, 1.96], [1.96, 6.931, 1.96], [-1.96, 8.317, 3.921], [1.96, 2.772, 3.921], [-1.96, 2.772, 3.921], [-3.921, 4.158, 3.921], [-3.921, 9.703, 3.921], [0.0, 4.158, 3.921], [-3.911, 5.542, 5.875], [-7.834, 5.578, 5.883], [0.005, 5.531, 5.904], [-1.953, 6.914, 5.831], [-5.86, 6.939, 5.872], [1.953, 6.95, 5.909], [1.983, 2.834, 7.797], [-0.013, 4.153, 7.888], [-1.947, 8.331, 7.741], [-1.974, 2.763, 7.901], [-3.878, 9.758, 7.876], [-3.916, 4.214, 7.883], [-1.722, 6.979, 9.689], [-5.76, 7.232, 9.851], [2.018, 6.835, 9.847], [0.053, 5.424, 9.946], [-7.689, 5.457, 10.0], [-3.938, 5.515, 9.958], [-3.449, 8.386, 10.918], [-4.423, 3.399, 11.419], [-1.918, 4.719, 11.67], [-6.018, 5.992, 12.012], [-2.127, 2.155, 12.148], [0.256, 2.716, 12.526], [-4.563, 10.116, 12.409], [-1.763, 7.143, 12.607], [0.424, 5.404, 12.775], [-4.159, 7.525, 13.199], [-3.91, 4.908, 13.409], [-2.371, 9.335, 13.883], [-1.071, 0.833, 14.112], [0.189, 7.818, 14.125], [1.745, 3.465, 14.596], [-1.224, 3.66, 14.553], [-2.242, 6.303, 14.898], [-5.301, 6.371, 15.088], [0.366, 5.618, 15.719], [-3.739, 4.265, 15.975], [-3.7, 8.437, 16.049], [0.292, 1.565, 16.135], [-2.2, 2.2, 16.751], [-6.129, 4.959, 17.033], [2.705, 4.969, 16.89], [-1.197, 7.68, 16.868], [-5.616, 7.79, 17.913], [-1.665, 4.968, 17.685], [0.289, 3.628, 17.756], [-3.67, 6.369, 17.817], [0.765, 6.365, 18.691], [-3.153, 9.168, 18.804], [-0.268, 0.828, 18.808], [-4.139, 3.568, 18.728], [-1.701, 2.917, 19.659], [-5.614, 5.689, 19.736], [2.232, 4.303, 19.732], [-1.699, 7.036, 19.662], [-0.247, 4.958, 20.603], [-4.133, 7.749, 20.669], [0.752, 2.227, 20.674], [-3.155, 5.001, 20.616], [-3.644, 10.553, 21.626], [0.25, 7.733, 21.517], [2.191, 6.389, 21.626], [-1.679, 9.121, 21.531]]}}], "notes_on_the_results": {"notes": ["in its cell the two crystals have mixed, so the interface isn't abrupt: the barrier there is that of the mixed layer found, and not of the contact's own crystal and face, and the interface energy includes the heat of that reaction, as far as this thin cell and short search let it go", "the search could add or remove atoms at the chemical potentials given, as if from a reservoir, and the interface energy includes what that gained; had the two crystals been their only source, with pure elements left over, the same cells would give 0.19 J/m², or less if those elements reacted in turn"]}, "run_times": ["structure search with the learned potential PET-MAD (131 atoms): 1,036 s on 16 vCPUs (AMD EPYC).", "r²SCAN relaxation in our DFT code (131 atoms): 134 s on 16 vCPUs (AMD EPYC).", "r²SCAN single point in our DFT code (131 atoms): 590 s on 16 vCPUs (AMD EPYC)."]}